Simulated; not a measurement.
{"formula": "Ba2ScTaS6", "space_group": "P2_1/c", "property": "band gap", "method": {"name": "HSE06, without phonons or spin–orbit coupling, but for the values that name the coupling", "program": "dft", "known_error": "In our tests on 150 semiconductors to which it gave 1 to 4 eV, HSE06 missed the measured gap by 0.3 eV on average, and was up to about 1 eV too narrow in ionic ones."}, "notes": ["The change that spin–orbit coupling makes to the gap is from HSE06 made self-consistent with it.", "In our tests on 16 gaps under 4 eV, HSE06 with the coupling was 0.2 eV narrower than measured on average, and it can be 1 eV narrower in an ionic crystal."], "structure": {"cell": {"a": 6.964, "b": 6.979, "c": 12.07, "beta": 125.14}, "sites": [["Ba", "4e", 0.2567, 0.0372, 0.7497], ["Sc", "2a", 0, 0, 0], ["Ta", "2d", 0.5, 0, 0.5], ["S", "4e", 0.2014, 0.0016, 0.2559], ["S", "4e", 0.2531, 0.712, 0.0289], ["S", "4e", 0.3163, 0.2224, 0.0278]], "relaxed_in": "r²SCAN", "starting_structure": "a calculated one from the Open Quantum Materials Database"}, "values": {"band_gap_eV": 1.58, "gap_type": "direct", "valence_top_at": "Γ", "conduction_bottom_at": "Γ", "least_direct_gap_eV": 1.58, "band_gap_with_spin_orbit_eV": 1.48, "least_direct_gap_with_spin_orbit_eV": 1.48}, "ground_state": {"method": "r²SCAN", "program": "dft", "energy_above_hull_meV_per_atom": 19, "band_gap_eV": 1.09, "band_gap_with_spin_orbit_eV": 1.01, "magnetic_order": "none"}, "run_times": {"this_property": ["HSE06 single point with band energies (20 atoms, 36 k-points, bands at 7 k-points): 39 s on 32 vCPUs (AMD EPYC).", "HSE06 single point (20 atoms, 8 k-points): 17 s on 16 vCPUs (AMD EPYC).", "HSE06+SOC single point (20 atoms, 8 k-points): 96 s on 16 vCPUs (AMD EPYC).", "Together these used 51 vCPU-minutes."]}}